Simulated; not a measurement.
{"title": "Diffusion of Zr through Nb₄N₃, by Nb vacancies", "series": ["Guests in Nb₄N₃, on the Nb site", "Zr in conducting nitrides, on a metal's site"], "method": "Plane-wave PAW DFT in our DFT code, in a neutral periodic cell of the ideal crystal, of fixed size, at 0 K, with no zero-point energy or spin–orbit coupling. The learned potential PET-OMat-S 1.0 proposed starting structures, and gives none of the values. r²SCAN relaxed them with quicker settings: a 2×2×2 k-mesh, a smearing of 0.2 eV, coarser grids, larger cores for a host's late metals, and plane waves that fade out around 390 eV. r²SCAN's energies are single points at those structures, on a 6×6×6 mesh (interpolated from a coarser one) with that cutoff at 510 eV and a search for lower electronic and magnetic states, and are extrapolated from a smearing of 0.1 eV to none. PBEsol, RPBE and optB86b-vdW gave single points on the coarse mesh, with spin only where r²SCAN has moments and with those structures stretched to each one's own lattice, and take r²SCAN's correction for the mesh.", "search": "The potential found 21 forms and tried 77 paths between them. r²SCAN then made 18 relaxations, screened the saddles that could matter by single points, and made 16 climbing-image elastic bands, from bent starts. No saddle's vibrations were calculated. The search allows one vacancy, within 5.5 Å of the guest, and at most one host atom on a wrong site, so it leaves out clusters of vacancies. This is diffusion through the perfect lattice, while in a real film grain boundaries are often much faster.", "definitions": "The migration barrier is the highest saddle of the lowest path found on which the guest can travel without end, over the defect's lowest form. The pair has to travel as a whole, so the vacancy must also get round the guest, or leave it and come back. A binding energy is positive where the two attract. The activation energies are the highest saddle over the lone guest on its site, with and without the cost of making the vacancy, and hold at low temperature while few guests are paired. But where a vacancy costs less than the binding energy, most guests on these sites are paired in equilibrium, so the one with equilibrium vacancies counts from the pair, and equals the migration barrier. Clusters aren't allowed for. A guest that prefers another sort of site has to pay that difference too. A removed host atom goes to a reservoir at either of two limits. Each is where the host meets that pure element (body-centred cubic Nb; N₂ gas) or, if that comes first, where the other element's vacancies cost nothing. Each method has its own limits, which are named as in r²SCAN. These are outer bounds, which ignore antisites, the host's other compounds and any that the guest would form. A relaxation volume is by how much the defect would swell the crystal at a fixed shape (which the bulk modulus also assumes), and directions are on the conventional cell's three axes.", "known_errors": "Against measurements, the main method's activation energies with equilibrium vacancies, taken at a pure element's chemical potential or midway between the two and not at these records' narrower limits, were 51% off on average (2.25 eV, and at worst 101% too high, for Mo in MoSi₂) for 10 cases in TiC, ZrC, NbC, NiAl, MoSi₂, TiSi₂, CoSi₂ and TiN, and 9 were too high. That misses our mark for the values. The other functionals erred alike. The cell's size and the search's limits explain a part. The rest, which wasn't tested, is probably that real samples are off stoichiometry, and diffuse by clusters of defects or along boundaries. So diffusion in a real film may be many decades faster. The barrier wasn't checked apart from the other terms. In tests, a final mesh 1.6 times as dense moved 9 barriers by 0.01 eV on average (0.4% of their size, and 0.03 eV at most), and 21 vacancies' formation energies by 0.03 eV on average (1.4% of their size, and 0.13 eV at most). Cells of twice the size moved 14 barriers by 0.09 eV on average (3.0% of their size, and 0.39 eV at most), and 12 vacancies' formation energies by 0.07 eV on average (2.3% of their size, and 0.29 eV at most). VASP in our DFT code's place moved 7 barriers by 0.01 eV on average (0.3% of their size, and 0.02 eV at most), and 4 vacancies' formation energies by 0.01 eV on average (0.3% of their size, and 0.02 eV at most). The search can miss a lower path or form. Of 53 routes that a test searched again, twice as hard and with other potentials, 4 ended with a saddle or a resting form over 0.1 eV lower, and 2 with one that much higher, by up to 23% of the barrier. Binding energies are less sure in proportion. The denser mesh moved 7 of them by 0.03 eV on average (9% of their size, and 0.06 eV at most), and the larger cells moved 10 by 0.04 eV (10%, and 0.14 eV at most).", "host": {"name": "Nb₄N₃", "structure": "Nb₄N₃ type, which is rock salt with ordered vacancies on a quarter of the nitrogen sites", "space_group": "I4/mmm (139)", "r²SCAN lattice constants, Å": [4.396, 4.396, 8.615], "r²SCAN bulk modulus, GPa": 299, "supercell": "112 sites, at least 12.31 Å from their images", "formation energy, eV per atom": {"r²SCAN": -1.13, "PBEsol": -1.17, "RPBE": -0.84, "optB86b-vdW": -1.16}, "r²SCAN mean Bader charges, e": {"Nb": 1.36, "N": -1.82}, "r²SCAN chemical potentials, in eV from the pure elements'": {"Nb-rich (where N vacancies cost nothing)": {"Nb": -0.1, "N": -2.51}, "N-rich (where Nb vacancies cost nothing)": {"Nb": -1.73, "N": -0.34}}}, "values": {"migration barrier, eV": {"r²SCAN": 4.07, "PBEsol": 3.89, "RPBE": 3.76, "optB86b-vdW": 3.86}, "vacancy's formation energy, eV": {"against pure Nb": {"r²SCAN": 1.73, "PBEsol": 2.21, "RPBE": 1.45, "optB86b-vdW": 2.07}, "Nb-rich (where N vacancies cost nothing)": {"r²SCAN": 1.63, "PBEsol": 2.2, "RPBE": 1.37, "optB86b-vdW": 2.05}, "N-rich (where Nb vacancies cost nothing)": {"r²SCAN": 0.0, "PBEsol": 0.16, "RPBE": 0.0, "optB86b-vdW": 0.04}}, "activation energy with equilibrium vacancies, eV": {"Nb-rich (where N vacancies cost nothing)": {"r²SCAN": 5.65, "PBEsol": 6.03, "RPBE": 5.08, "optB86b-vdW": 5.85}, "N-rich (where Nb vacancies cost nothing)": {"r²SCAN": 4.07, "PBEsol": 3.99, "RPBE": 3.76, "optB86b-vdW": 3.86}}, "binding energy of the lowest pair, eV": {"r²SCAN": 0.05, "PBEsol": 0.06, "RPBE": 0.05, "optB86b-vdW": 0.05}, "activation energy at a fixed concentration of vacancies, eV": {"r²SCAN": 4.02, "PBEsol": 3.83, "RPBE": 3.71, "optB86b-vdW": 3.81}, "the path's highest hop that moves the guest": {"in which": "the guest moves 2.91 Å", "its top over the lowest pair, eV": {"r²SCAN": 3.01, "PBEsol": 2.94, "RPBE": 2.85, "optB86b-vdW": 2.87}}, "directions": "That barrier is for travel within the (0 0 1) plane or any equivalent. A vacancy that goes further than 5.5 Å from the guest wasn't tried, and might open more directions at that barrier.", "migration barrier in all three dimensions (an upper bound), eV": {"r²SCAN": 4.45, "PBEsol": 4.58, "RPBE": 4.14, "optB86b-vdW": 4.43}, "agreement": "r²SCAN, PBEsol, RPBE and optB86b-vdW put the migration barrier from 3.76 to 4.07 eV, a spread of 8% of r²SCAN's value."}, "rates": {"about": "Each is log₁₀ of a rate in s⁻¹, as ν exp(−E/kT) with that functional's energy. ν is 4.4 THz, the frequency in a sine-shaped well of the limiting hop's r²SCAN height, length and mass. That leaves out the entropy and the number of equivalent hops, which can add two or more decades, and an error of 0.1 eV is 0.75 decades at 400 °C.", "one pair's passages over the highest saddle": {"100 °C": {"r²SCAN": -42.3, "PBEsol": -39.9, "RPBE": -38.2, "optB86b-vdW": -39.4}, "400 °C": {"r²SCAN": -17.8, "PBEsol": -16.5, "RPBE": -15.5, "optB86b-vdW": -16.2}, "800 °C": {"r²SCAN": -6.5, "PBEsol": -5.6, "RPBE": -5.0, "optB86b-vdW": -5.5}}}, "the lowest form, in r²SCAN": {"form": "The guest is on a site of Nb, 0.01 Å from its centre. Empty site: Nb (4.2 Å from the guest).", "guest's nearest atoms' distances, Å": {"N": [2.22, 2.22, 2.22, 2.22, 2.22]}, "guest's Bader charge, e": 1.83, "guest's Bader volume, Å³": 11.8, "guest's moment, μB": 0.0, "relaxation volume, Å³": -0.6, "atoms around the guest (x y z from it, Å)": "N 0.00 2.22 0.05; N 0.00 -2.22 0.05; N -2.22 0.00 0.05; N 2.22 0.00 0.05; N 0.00 0.00 2.22; Nb 2.27 0.00 -2.14; Nb 0.00 -2.27 -2.14; Nb -2.27 0.00 -2.14; Nb 0.00 2.27 -2.14; Nb -2.21 2.21 0.15; Nb -2.21 -2.21 0.15; Nb 2.21 2.21 0.15; Nb 2.21 -2.21 0.15; Nb 0.00 -2.21 2.22; Nb 2.21 0.00 2.22; Nb -2.21 0.00 2.22; Nb 0.00 2.21 2.22"}, "the highest saddle, in r²SCAN": {"on a hop in which": "an atom of Nb moves 3.09 Å", "that atom's nearest atoms' distances, Å": {"N": [2.05, 2.26, 2.44], "Nb": [2.54]}, "guest's nearest atoms' distances, Å": {"N": [2.17, 2.21, 2.23, 2.25], "Nb": [2.82]}, "guest's Bader charge, e": 1.53, "guest's Bader volume, Å³": 12.7, "guest's moment, μB": 0.0, "relaxation volume, Å³": 1.2, "atoms around the guest (x y z from it, Å)": "N 0.01 0.07 -2.17; N -0.01 0.21 2.20; N -2.23 0.05 0.05; N 2.24 0.09 0.02; Nb -0.80 2.53 0.96; Nb -0.01 -2.11 2.16; Nb 0.02 -2.19 -2.11; Nb -2.20 0.14 -2.15; Nb -2.22 -2.15 0.03; Nb 2.12 0.11 2.26; Nb 2.25 -2.14 0.03; Nb -0.08 2.30 -2.08; Nb -2.16 0.09 2.27; Nb 2.22 0.08 -2.22; Nb 2.21 2.29 0.05"}, "path": {"about": "Energies here are r²SCAN's with the quicker settings, over form A, which is the lowest with the final ones. These hops can be repeated without end, and each round advances the guest by 4.4 Å along [1 0 0] on average.", "forms": {"A": {"energy, eV": 0.0, "form": "The guest is on a site of Nb, 0.01 Å from its centre. Empty site: Nb (4.2 Å from the guest)."}, "B": {"energy, eV": 0.49, "form": "The guest is on a site of Nb, 0.07 Å from its centre. Empty site: Nb (3.0 Å from the guest)."}, "C": {"energy, eV": 0.44, "form": "The guest is on a site of Nb, 0.08 Å from its centre. Empty site: Nb (2.9 Å from the guest)."}, "D": {"energy, eV": 1.13, "form": "The guest is on a site of Nb, 0.04 Å from its centre. Empty site: Nb (3.1 Å from the guest)."}, "E": {"energy, eV": 0.61, "form": "The guest is on a site of Nb, 0.02 Å from its centre. Empty site: Nb (5.3 Å from the guest)."}, "F": {"energy, eV": 1.36, "form": "The guest is on a site of Nb, 0.05 Å from its centre. Empty site: Nb (4.4 Å from the guest)."}}, "hops": [{"from": "A", "to": "B", "in which": "an atom of Nb moves 3.0 Å", "top, eV": 3.28}, {"from": "B", "to": "C", "in which": "the guest moves 2.91 Å", "top, eV": 2.98}, {"from": "C", "to": "D", "in which": "an atom of Nb moves 3.09 Å", "top, eV": 4.04}, {"from": "D", "to": "E", "in which": "an atom of Nb moves 2.98 Å", "top, eV": 3.73}, {"from": "E", "to": "F", "in which": "an atom of Nb moves 3.01 Å", "top, eV": 3.91}, {"from": "F", "to": "E", "in which": "an atom of Nb moves 3.01 Å", "top, eV": 3.91}, {"from": "E", "to": "D", "in which": "an atom of Nb moves 2.98 Å", "top, eV": 3.73}, {"from": "D", "to": "C", "in which": "an atom of Nb moves 3.09 Å", "top, eV": 4.04}, {"from": "C", "to": "B", "in which": "the guest moves 2.91 Å", "top, eV": 2.98}, {"from": "B", "to": "A", "in which": "an atom of Nb moves 3.0 Å", "top, eV": 3.28}]}, "run_times": ["r²SCAN relaxation of the perfect supercell, in our DFT code (112 atoms): 61 s on 16 vCPUs (AMD EPYC).", "r²SCAN single points at the full cutoff, on the fine mesh with a search for lower electronic states, and on the coarse mesh, in our DFT code, 2 runs (111 to 112 atoms): 877 to 1,091 s each on 16 vCPUs (AMD EPYC).", "single points in PBEsol, RPBE, optB86b-vdW, in our DFT code, 2 runs (111 to 112 atoms): 123 to 143 s each on 8 vCPUs (AMD EPYC).", "relaxations of a reference crystal or molecule in each functional, in our DFT code, 8 runs (1 to 7 atoms): 7 to 106 s each on 8 vCPUs (AMD EPYC).", "a search for forms and paths with the learned potential PET-OMat-S 1.0, which only proposes structures (111 atoms): 527 s on 8 vCPUs (AMD EPYC).", "a stretch of the search for the lowest path, which is many r²SCAN relaxations and elastic bands, in our DFT code (111 atoms): 307 s on one H100.", "r²SCAN single points at the full cutoff, on the fine mesh with a search for lower electronic states, and on the coarse mesh, in our DFT code, 10 runs (111 to 112 atoms): 42 to 80 s each on one H100.", "single points in PBEsol, RPBE, optB86b-vdW, in our DFT code, 2 runs (111 to 112 atoms): 16 to 60 s each on one H100.", "a search for single sites' forms with the learned potential PET-OMat-S 1.0, which only proposes structures, 2 runs (111 to 112 atoms): 88 to 933 s each on 4 vCPUs (AMD EPYC).", "r²SCAN relaxations of one site, in our DFT code, 2 runs (111 to 112 atoms): 160 to 590 s each on 8 vCPUs (AMD EPYC, AMD EPYC 9755)."]}